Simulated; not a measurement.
{"title": "HCl splitting its H–Cl bond, from starts over Ga and AsH, on bare GaAs(110) (after 1 HCl)", "sort": "an anion's further protonation", "process": "chemical etching, by neutral molecules or atoms in a vacuum, with no ions, light or solvent", "equation": "*AsH + HCl(g) → Cl (on 1 Ga) + *AsH–H", "notation": "A star marks an atom that is bound to the rest of the solid, a dot a dangling bond, and (g) one molecule or atom in the gas. A cation is written with every halogen that touches it, shared ones included, and without its other anions, so that isn't its valence.", "surface": "bare GaAs(110). The surface had already been through *Ga + *As + HCl(g) → *Ga–Cl + *As–H. Each earlier step gave the lowest such product that a search found, whatever its barrier.", "molecules": ["HCl, hydrogen chloride"], "series": [{"series": "A molecule parts over two of the surface's atoms (the etchant: HCl; the proton's relay: none; the earlier steps: 1 × HCl on one anion; the atoms to which its halves are drawn: a cation and AsH)", "what_changes": "the surface and its site", "here": "bare GaAs(110); Ga and AsH"}, {"series": "A molecule parts over two of the surface's atoms (the etchant: HX; the proton's relay: none; the surface: bare GaAs(110); the earlier steps: 1 × HX on one As; the atoms to which its halves are drawn: Ga and AsH)", "what_changes": "the halogen X", "here": "Cl"}], "method": {"slab": "The slab was cut from the bulk crystal, with 5 atomic layers and a bare, relaxed back. The lowest 2 are held. For this record DFT relaxed all but the 24 held atoms of the slab's 62 (Ga₃₀As₃₀HCl), in a periodic cell of 11.98 by 11.30 Å at 90° (1.35 nm²) that is 25 Å high. The cell's sides and the held atoms' places were set beforehand, with our DFT code, another plane-wave PAW code.", "dft": "Plane-wave PAW DFT in VASP 6.6.1, with a cutoff of 500 eV, a 2×2 mesh of k-points shifted from Γ by 0.5 and 0.5 of a step, Gaussian smearing of 0.01 eV and a dipole correction. Each gas is one molecule in a box, at the same cutoff. The PAW datasets are VASP's As_GW, As_d, Cl_h, Ga_d and H_GW, whose projectors are applied in real space on slabs. Of an element's two, the one with the d shell as valence is for its atoms in the bonds that the search named, those that leave, those bound to N, O or F before the step, and a gas's. Structures were converged on r²SCAN+rVV10's own forces, to 0.045 eV/Å unless a doubt says otherwise, by our optimiser, in which a learned potential only chooses the next point. A few later relaxations took BFGS steps instead. Each energy is then a single point from a fresh start, with its total moment held at a whole number. Where a closed shell on a slab had orbitals that polarise easily, or a narrow gap, a start with opposed moments was tried too, and a triplet if that won, if the gap was narrow or, in r²SCAN+rVV10, if one atom had filled and empty levels close together. A molecule with a small gap was tried at other total moments. Other methods began from r²SCAN+rVV10's moments, and on a slab kept an open shell's total. The lowest state is given, and that search can miss a lower one. The values in HSE06-D3(BJ), rev-vdW-DF2 and RPBE are such single points on r²SCAN+rVV10's structures, and not those methods' own minima or saddles. RPBE has no dispersion term, so can put a state that dispersion binds, as it does a large adsorbed molecule, far too high. Short launches in RPBE start each run, seed its spins, and print the charges of r²SCAN+rVV10's orbitals, which they then hold still. Their energies and forces, of which VASP can warn, aren't used. HSE06's exact exchange is on VASP's coarser grid (PRECFOCK = Fast), which by an estimate puts about 1% of such cases off by 0.02 to 0.05 eV, or over 10% of a small value.", "search": "Paths were searched with the potential PET-MAD (PET-MAD-S 1.6, learned from r²SCAN without spin), with D3(BJ) added. From 5 choices of reacting atoms it relaxed 97 poses with the bonds half made, tried to climb from 5 of them to saddles, and drove the bonds from 10 other starts, and found 10 paths, repeats included. The choices were of these sorts: over two bonded atoms; over two atoms that aren't bonded. 5 of the lowest paths were then tried in DFT. The record gives one that runs downhill from the gas if there is one, and otherwise the lowest, preferring those without side reactions. Each saddle has a negative curvature in DFT, and was followed down on both sides. A lower path, or another reaction altogether, may exist. Any barrier between the gas and the path's start wasn't searched for in DFT. Beside those counts, a second search from 25 new starts, with another learned potential, offered DFT two further paths.", "zero_point_terms": "They are harmonic, from the vibrations of 9 atoms at and around the reacting bonds, with all the others held. DFT's are from central differences of 0.03 Å, which soften the turning of an X–H, so that a free H₂'s or HF's reads up to about 200i cm⁻¹. "}, "known_errors": ["This sort of step hasn't been checked against measurements. Where 17 saddles from the same search were set against experiments, mostly for small molecules on silicon and metals, r²SCAN+rVV10's energy from the gas was off by 0.38 eV on average (70% of their mean size), and too low in 16. These checks, and any counts of repeated searches, are from calculations in our DFT code, another code. The quickest 26 of 28 steps that were searched afresh in both codes had the same sort of outcome, though in one a search found only a part of the path. Their r²SCAN+rVV10 barriers and other energies differed by a mean 0.018 eV (under 2%), and by at most 0.05 eV but for two reaction energies (0.13 and 0.28 eV), whose searches probably found different products. The other 2 weren't compared.", "In a random 44 steps with a whole barrier, a harder search from another seed moved that by a mean 0.04 eV (3%), and lowered no highest saddle by over 0.05 eV, but in two it found only a barrier 0.3 or 0.5 eV (5 or 48%) higher. Of eight with a partial or stray path, it lowered one by 1.05 eV (75% of those barriers' mean). Of 11 with no barrier, it gave a saddle in one. ", "Energies are electronic ones, extrapolated to no smearing, with no zero-point, thermal or entropy terms and no spin–orbit coupling. They hold for this slab and coverage, and the slab's size wasn't varied for this case.", "A surface that earlier steps prepared may not be in its lowest form. "], "doubts": ["Some of these results are doubtful; see the notes after them."], "reacting_bonds": {"mechanism_searched": "The molecule's Cl is drawn towards Ga, but may end elsewhere. Its H goes to AsH.", "site_and_mechanism": "over two bonded atoms", "bonds_to_form": ["As55–H64"], "bonds_to_break": ["Cl63–H64"], "pairs_that_the_search_drew_together": ["Ga51–Cl63"], "bonds_free_to_break_or_stay": ["Ga51–As55"]}, "outcome": "One saddle was found on the path.", "values": [{"quantity": "barrier", "definition": "The energy of the saddle less that of the path's start.", "eV": {"r²SCAN+rVV10": 0.86, "HSE06-D3(BJ)": 0.91, "rev-vdW-DF2": 0.79, "RPBE": 0.77}, "agreement": "The slab's 3 methods with dispersion span 0.12 eV, or 14% of r²SCAN+rVV10's value.", "zero_point_term_to_add_eV": {"r²SCAN+rVV10": -0.07}}, {"quantity": "saddle's energy from the gas", "definition": "The energy of the saddle less that of the reactants apart. It's negative where the saddle lies below the gas's level.", "eV": {"r²SCAN+rVV10": 0.1, "HSE06-D3(BJ)": 0.16, "rev-vdW-DF2": 0.12, "RPBE": 0.61}, "agreement": "The slab's 3 methods with dispersion agree on the sign, and span 0.06 eV. RPBE, without dispersion, has the same sign as r²SCAN+rVV10.", "zero_point_term_to_add_eV": {"r²SCAN+rVV10": -0.05}}, {"quantity": "reverse barrier", "definition": "The energy of the saddle less that of the path's end.", "eV": {"r²SCAN+rVV10": 0.54, "HSE06-D3(BJ)": 0.61, "rev-vdW-DF2": 0.5, "RPBE": 0.55}, "agreement": "The slab's 3 methods with dispersion span 0.11 eV, or 20% of r²SCAN+rVV10's value.", "zero_point_term_to_add_eV": {"r²SCAN+rVV10": -0.08}}, {"quantity": "adsorption energy", "definition": "The energy of the path's start less that of the reactants apart. It's negative where the gas binds, before it reacts. Only places near the reacting sites were searched.", "eV": {"r²SCAN+rVV10": -0.76, "HSE06-D3(BJ)": -0.75, "rev-vdW-DF2": -0.67, "RPBE": -0.16}, "agreement": "The slab's 3 methods with dispersion agree on the sign, and span 0.09 eV, or 12% of r²SCAN+rVV10's value. RPBE, without dispersion, has the same sign as r²SCAN+rVV10.", "zero_point_term_to_add_eV": {"r²SCAN+rVV10": 0.02}}, {"quantity": "reaction energy", "definition": "The energy of the path's end less that of the reactants apart. It's negative where the step releases energy. The product is the minimum in which this path ends, and may not be the lowest.", "eV": {"r²SCAN+rVV10": -0.45, "HSE06-D3(BJ)": -0.45, "rev-vdW-DF2": -0.38, "RPBE": 0.07}, "agreement": "The slab's 3 methods with dispersion agree on the sign, and span 0.07 eV, or 16% of r²SCAN+rVV10's value. RPBE, without dispersion, has the opposite sign to r²SCAN+rVV10.", "zero_point_term_to_add_eV": {"r²SCAN+rVV10": 0.04}}, {"quantity": "reaction energy to the lowest product found", "definition": "The energy of the same bond's splitting, to the lowest product found, which was built from another halogen's product of this step, and relaxed by DFT. No path to that product was calculated. This case's series take this value. Its route or site: over two bonded atoms. In it Ga40 is bonded to Cl63, As44, As46 and As34; As55 is bonded to H62, H64 and Ga51; Cl63 is bonded to Ga40 and Ga49; H64 is bonded to As55. The lowest product also has Ga40–As55 and Ga49–As55 parted, which its energy includes.", "eV": {"r²SCAN+rVV10": -0.57, "HSE06-D3(BJ)": -0.46, "rev-vdW-DF2": -0.59, "RPBE": -0.22}, "agreement": "The slab's 3 methods with dispersion agree on the sign, and span 0.13 eV, or 23% of r²SCAN+rVV10's value. RPBE, without dispersion, has the same sign as r²SCAN+rVV10."}], "rate_constants": {"about": "log₁₀ of rates in s⁻¹ over one saddle at one site, by harmonic transition-state theory. Each takes its method's energies, and r²SCAN+rVV10's quantum vibrations of the atoms that the zero-point terms cover, with those under 50 cm⁻¹ raised to that. The spread is that of the methods with dispersion. It isn't the whole error, since tunnelling, other paths, anharmonic motion and the other atoms' entropy are left out. None is given where a barrier is too low for the theory, or from a molecule that the method binds by under 3kT. They haven't been checked against measurements, and aren't rates of growth or etching.", "tables": [{"of": "From the gas over the saddle. It's for a free site and an ideal gas at 1 Torr, and holds while adsorbed molecules mostly desorb again. None is given where they would mostly fill the site.", "rates": [{"celsius": 250, "log10_per_second": {"r²SCAN+rVV10": 2.4, "HSE06-D3(BJ)": 1.8, "rev-vdW-DF2": 2.1, "RPBE": -2.6}, "spread_in_decades": 0.6}, {"celsius": 600, "log10_per_second": {"r²SCAN+rVV10": 2.7, "HSE06-D3(BJ)": 2.4, "rev-vdW-DF2": 2.6, "RPBE": -0.3}, "spread_in_decades": 0.3}]}, {"of": "From the path's start over the saddle. The molecule can desorb instead, so this doesn't rank gases by how readily they react.", "rates": [{"celsius": 25, "log10_per_second": {"r²SCAN+rVV10": -0.7, "HSE06-D3(BJ)": -1.6, "rev-vdW-DF2": 0.4, "RPBE": 0.7}, "spread_in_decades": 2.0}, {"celsius": 250, "log10_per_second": {"r²SCAN+rVV10": 5.3, "HSE06-D3(BJ)": 4.7, "rev-vdW-DF2": 5.9, "RPBE": 6.0}, "spread_in_decades": 1.2}, {"celsius": 600, "log10_per_second": {"r²SCAN+rVV10": 8.5, "HSE06-D3(BJ)": 8.2, "rev-vdW-DF2": 8.8, "RPBE": null}, "spread_in_decades": 0.6}]}, {"of": "Backwards from the path's end over the saddle.", "rates": [{"celsius": 25, "log10_per_second": {"r²SCAN+rVV10": 4.5, "HSE06-D3(BJ)": 3.4, "rev-vdW-DF2": 5.2, "RPBE": 4.4}, "spread_in_decades": 1.8}, {"celsius": 250, "log10_per_second": {"r²SCAN+rVV10": 7.9, "HSE06-D3(BJ)": 7.2, "rev-vdW-DF2": 8.3, "RPBE": 7.8}, "spread_in_decades": 1.1}, {"celsius": 600, "log10_per_second": {"r²SCAN+rVV10": 9.7, "HSE06-D3(BJ)": 9.3, "rev-vdW-DF2": 10.0, "RPBE": 9.7}, "spread_in_decades": 0.7}]}]}, "states": {"about": "All of these are r²SCAN+rVV10's, unless a key names another method. An atom's number is its place in the cell, and a bonded neighbour is any atom within about 1.3 times the sum of the covalent radii, which at a saddle can be a mere contact. Energies count from the surface before the step, with any arriving gas far away. An imaginary wavenumber is from DFT's curvature along a direction that the optimiser's model gave, so its size is roughly a lower limit. Stiff vibrations are the harmonic ones above 1300 cm⁻¹, of the atoms around the reacting bonds alone. A slab's gap and edges are those of the whole thin slab at its k-points, surface states and underside included, so they aren't the material's own. Those points omit Γ, so they can overstate even the slab's gap, and serve only to compare states. Where a molecule has no bound empty level, its LUMO is a state of its box. The dipole is the whole cell's, and is positive where its positive end is on top. Bader's charges are from VASP's smooth valence density, in basins that critic2 found, and in tests lay up to 0.23 e from those of our DFT code (about 6% of Si's, and 10% of H's). ", "in_order": [{"state": "the surface before the step", "is": "a minimum", "lengths_Å": {"Ga51–As55": 2.43}, "stiff_vibrations_per_cm": [2185], "bonded_neighbours_Å": {"Ga51": "As57 2.38, As45 2.39, As55 2.43", "As55": "H62 1.51, Ga51 2.43, Ga40 2.46, Ga49 2.53"}, "bader_charges_e": {"Ga51": 0.67, "As55": -0.28}, "gap_eV": {"r²SCAN+rVV10": 1.7, "HSE06-D3(BJ)": 2.06}, "band_edges_from_the_vacuum_eV": {"r²SCAN+rVV10": {"highest_filled": -5.76, "lowest_empty": -4.06}, "HSE06-D3(BJ)": {"highest_filled": -5.94, "lowest_empty": -3.88}}, "dipole_e_Å": -0.17}, {"state": "the arriving gas", "is": "a molecule of HCl", "lengths_Å": {"Cl63–H64": 1.28}, "stiff_vibrations_per_cm": [2979], "bonded_neighbours_Å": {"Cl63": "H64 1.28", "H64": "Cl63 1.28"}, "bader_charges_e": {"Cl63": -0.3, "H64": 0.3}, "homo_lumo_gap_eV": {"r²SCAN+rVV10": 7.79, "HSE06-D3(BJ)": 8.3}}, {"state": "the path's start", "is": "a minimum", "energy_eV": -0.76, "lengths_Å": {"As55–H64": 3.2, "Cl63–H64": 1.44, "Ga51–Cl63": 2.47, "Ga51–As55": 2.45}, "stiff_vibrations_per_cm": [2185], "bonded_neighbours_Å": {"Ga51": "As57 2.41, As45 2.43, As55 2.45, Cl63 2.47", "As55": "H62 1.51, Ga40 2.42, Ga51 2.45, Ga49 2.47", "Cl63": "H64 1.44, Ga51 2.47", "H64": "Cl63 1.44"}, "bader_charges_e": {"Ga51": 0.81, "As55": -0.29, "Cl63": -0.47, "H64": 0.42, "sum over the atoms from the gas": -0.05}, "gap_eV": {"r²SCAN+rVV10": 1.72, "HSE06-D3(BJ)": 2.08}, "dipole_e_Å": -0.02}, {"state": "the saddle", "is": "a saddle", "energy_eV": 0.1, "lengths_Å": {"As55–H64": 1.75, "Cl63–H64": 1.67, "Ga51–Cl63": 2.34, "Ga51–As55": 2.72}, "angles_deg": {"Cl63–H64–As55": 165, "Ga51–As55–H64": 50}, "imaginary_wavenumber_per_cm": 506, "stiff_vibrations_per_cm": [2185], "bonded_neighbours_Å": {"Ga51": "Cl63 2.34, As57 2.37, As45 2.41, As55 2.72", "As55": "H62 1.51, H64 1.75, Ga40 2.53, Ga49 2.53, Ga51 2.72", "Cl63": "H64 1.67, Ga51 2.34", "H64": "Cl63 1.67, As55 1.75"}, "bader_charges_e": {"Ga51": 0.85, "As55": -0.23, "Cl63": -0.49, "H64": 0.15, "sum over the atoms from the gas": -0.33}, "gap_eV": {"r²SCAN+rVV10": 1.71, "HSE06-D3(BJ)": 2.07}, "dipole_e_Å": -0.27}, {"state": "the path's end", "is": "a minimum", "energy_eV": -0.45, "lengths_Å": {"As55–H64": 1.52, "Cl63–H64": 2.89, "Ga51–Cl63": 2.16, "Ga51–As55": 3.5}, "stiff_vibrations_per_cm": [2097, 2206], "bonded_neighbours_Å": {"Ga51": "Cl63 2.16, As57 2.37, As45 2.40", "As55": "H62 1.51, H64 1.52, Ga40 2.46, Ga49 2.52", "Cl63": "Ga51 2.16", "H64": "As55 1.52"}, "bader_charges_e": {"Ga51": 0.92, "As55": 0.2, "Cl63": -0.57, "H64": -0.25, "sum over the atoms from the gas": -0.82}, "gap_eV": {"r²SCAN+rVV10": 1.7, "HSE06-D3(BJ)": 2.07}, "dipole_e_Å": -0.33}]}, "structures": {"about": "Positions in Å of the reacting groups and the atoms that hold them, with the vacuum along +z. The minima and saddles are r²SCAN+rVV10's. The slab is periodic in its plane, so two bonded atoms may be printed a cell apart.", "the path's start": "Ga40 5.99 2.92 12.12; As45 7.99 -1.44 12.24; Ga49 3.87 0.13 14.12; Ga51 8.10 0.19 14.03; As55 5.98 1.41 14.02; As57 10.00 1.60 14.52; H62 6.02 2.30 15.25; Cl63 7.57 -1.08 16.08; H64 6.13 -1.09 16.01", "the saddle": "Ga40 6.01 2.85 12.14; As45 7.97 -1.44 12.20; Ga49 3.71 0.07 14.24; Ga51 8.34 0.13 13.99; As55 5.90 1.33 14.16; As57 10.04 1.71 14.49; H62 5.96 2.34 15.29; Cl63 7.66 -0.96 15.94; H64 6.62 0.07 15.16", "the path's end": "Ga40 6.00 2.92 12.13; As45 7.97 -1.44 12.22; Ga49 3.68 -0.01 14.26; Ga51 8.62 -0.24 14.19; As55 5.63 1.59 14.17; As57 10.03 1.65 14.50; H62 5.47 2.62 15.27; Cl63 8.08 -1.26 16.01; H64 6.95 1.04 14.69"}, "notes_on_the_results": {"doubts": ["One of the potential's lowest adsorbed complexes reacted as DFT relaxed it, by this step or another, so there may be a way with no barrier."]}, "run_times": ["search for the lowest product with the learned potential PET-MAD and D3(BJ), 2 runs (62 to 64 atoms): 97 to 169 s each on 16 vCPUs (AMD EPYC, Intel Xeon).", "r²SCAN+rVV10 relaxation in VASP, with the learned potential PET-MAD choosing the steps, 9 runs (60 to 64 atoms): 582 to 3,043 s each on 32 vCPUs (AMD EPYC, Intel Xeon).", "r²SCAN+rVV10 single point in VASP, after a rough start in RPBE, 13 runs (60 to 64 atoms): 397 to 712 s each on 32 vCPUs (AMD EPYC, Intel Xeon).", "r²SCAN+rVV10 relaxation of a molecule in VASP, with the learned potential PET-MAD choosing the steps (2 atoms): 57 s on 8 vCPUs (AMD EPYC).", "r²SCAN+rVV10 single point of a molecule in VASP, after a rough start in RPBE (2 atoms): 91 s on 8 vCPUs (AMD EPYC).", "relaxations with the learned potential PET-MAD and D3(BJ) (62 atoms): 43 s on 8 vCPUs (AMD EPYC).", "search for the step's paths with the learned potential PET-MAD and D3(BJ) (64 atoms): 1,525 s on 16 vCPUs (AMD EPYC).", "starts for a second search with the learned potential PET-MAD and D3(BJ) (64 atoms): 71 s on 8 vCPUs (AMD EPYC).", "searches for saddles and their ends with a learned potential, and not DFT (64 atoms): 59 s on one shared H100.", "single points on a second search's paths with the learned potential PET-MAD and D3(BJ) (64 atoms): 40 s on 4 vCPUs (AMD EPYC).", "r²SCAN+rVV10 search for saddles and their ends in VASP, with the learned potential PET-MAD choosing the steps (64 atoms): 6,899 s on 32 vCPUs (AMD EPYC).", "r²SCAN+rVV10 relaxation in VASP, by BFGS steps (64 atoms): 4,508 s on 32 vCPUs (AMD EPYC).", "rev-vdW-DF2 single point in VASP, after a rough start in RPBE, 5 runs (62 to 64 atoms): 245 to 381 s each on 32 vCPUs (AMD EPYC, Intel Xeon).", "RPBE single point in VASP, after a rough start in RPBE, 5 runs (62 to 64 atoms): 168 to 591 s each on 32 vCPUs (AMD EPYC).", "HSE06-D3(BJ) single point in VASP, after a rough start in RPBE, 5 runs (62 to 64 atoms): 2,183 to 5,883 s each on 32 vCPUs (AMD EPYC, Intel Xeon).", "rev-vdW-DF2 single point of a molecule in VASP, after a rough start in RPBE (2 atoms): 48 s on 8 vCPUs (AMD EPYC).", "RPBE single point of a molecule in VASP, after a rough start in RPBE (2 atoms): 26 s on 8 vCPUs (AMD EPYC).", "HSE06-D3(BJ) single point of a molecule in VASP, after a rough start in RPBE (2 atoms): 37 s on 8 vCPUs (AMD EPYC).", "r²SCAN+rVV10 force constants by finite differences in VASP, 4 runs (62 to 64 atoms): 6,347 to 7,678 s each on 32 vCPUs (AMD EPYC, Intel Xeon).", "r²SCAN+rVV10 force constants by finite differences in VASP (2 atoms): 359 s on 8 vCPUs (AMD EPYC)."]}